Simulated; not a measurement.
{"formula": "Ni6SnSi", "space_group": "P4/mmm", "property": "magnetic ground state among collinear orders", "method": {"name": "r²SCAN", "program": "dft", "known_error": "On metals of V to Ni other than oxides and halides in our tests, it told rightly whether a magnet has a net moment or is an antiferromagnet in 82 of 96, made strong magnets' net moments 14% too large on average, and gave moments to 13 of 22 that have no magnetic order. Its competing phases and elements may have used any of our builds. Put on one zero, their energies agreed within 0.13 meV per atom in nine of ten, but about one magnetic run in fifty ended in another state."}, "notes": ["The moments are spins alone, and a site's is that within a sphere whose radius is about 0.4 of its atom's shortest bond.", "A label such as Ni2 counts that element's sites, in the structure's order.", "The values with spin–orbit coupling rest on a further run, with no atom moved and the spins started along c. All the others leave it out.", "Moments that are too large can reverse the polarisation's sign, as they do in iron.", "In our tests r²SCAN made most magnetic metals' net moments too large, a few by over half. A weak moment can be several times too large, and even a large one may not be real."], "caution": "Some of these results are doubtful; see the notes after them.", "values": {"magnetic_order": "ferromagnetic", "kind_of_order_is_decided_in_this_method": false, "net_moment_μB_per_formula_unit": 0.3, "magnetisation_T": 0.039, "site_moments_μB": {"Ni2": 0.13, "Ni3": 0.06}, "spin_polarisation_at_fermi_level_percent": -56, "with_spin_orbit": {"net_spin_moment_μB_per_formula_unit": 0.25}, "without_it_on_the_same_k_points": {"net_spin_moment_μB_per_formula_unit": 0.26}, "list_of_orders": [{"order": "parallel spins", "energy_meV_per_magnetic_atom": 0}, {"order": "no moments", "energy_meV_per_magnetic_atom": 2.4}]}, "structure": {"cell": {"a": 3.595, "c": 7.105}, "sites": [["Ni", "1a", 0, 0, 0], ["Ni", "1b", 0, 0, 0.5], ["Ni", "4i", 0, 0.5, 0.2704], ["Sn", "1c", 0.5, 0.5, 0], ["Si", "1d", 0.5, 0.5, 0.5]], "relaxed_in": "r²SCAN", "starting_structure": "a calculated one, made by putting other elements into a structure from the Materials Project or the Crystallography Open Database and relaxing it with the learned potential PET-OMat"}, "ground_state": {"method": "r²SCAN", "program": "dft", "energy_above_hull_meV_per_atom": 15}, "notes_on_the_results": {"notes": ["By their coarse meshes of k-points, the list's energies can be several meV off.", "The polarisation is averaged over about 0.1 eV, and is negative since it favours the minority spin.", "The magnetic order is undecided, since the lowest states are too close to rank with confidence. One of them has no moments, and the values are for another. DFT often gives a metal weak moments that the real one lacks, so this one's may not be real.", "No state is clearly lower than this one, of those found from six collinear starts. The list's distances and energies, per magnetic atom, are from rougher runs with fewer k-points, on the structure relaxed from parallel spins. With the full k-points, and relaxed only where that promised a gain, the best other state lies 2.6 meV per magnetic atom higher. One rougher run, whose opposed spins are slight within the atomic spheres, ended 1.2 meV per magnetic atom above parallel spins, and isn't counted among the other states. The atoms that count as magnetic here are 1/6 of the Ni."]}}